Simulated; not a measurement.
{"material": "amorphous Ta₀.₆B₀.₄O₂.₁ on GaN", "family": "amorphous insulators on GaN and silicon carbide", "design": {"channel": "GaN", "host": "Ta", "guest": "B", "share": 0.4, "nitrogen": 0}, "what": "one periodic stack of amorphous Ta₀.₆B₀.₄O₂.₁ and GaN(0001), with two interfaces", "formula": "Ga120Ta22B14H18N120O85", "method": "Quenched from the melt with the learned potential PET-MAD, and partly relaxed in r²SCAN with the channel's inner planes held. The barriers use this stack's line-up, HSE06 edges for the channel, and dielectric-dependent PBE0 edges for the vibrating glass. The channel is two mirrored halves, whose backs are capped with hydrogen and face each other across a gap.", "check_against_measurements": {"summary": "Barriers for holes were compared with 18 photoemission values from three groups, mostly of simple oxides on GaN. A change of insulator within one group's values was 0.63 eV off, against 1.03 eV for predicting no change, but among the metal oxides alone it was hardly better than predicting no change. Barriers for electrons failed the same check (1.6 eV off, no better than no change), and oxynitrides, the interface's own dipole and the other properties are unchecked.", "properties": {"barrier for holes": {"bar": "missed, with an error in a change of 0.63 eV, where 0.5 was allowed and predicting no change gives 1.03", "least_change_taken_as_resolved": "0.65 eV"}}, "failed": {"barrier for electrons": "an error in a change of 1.63 eV, against a bar of 0.50 and 1.60 for predicting no change"}}, "known_limit": "Against 12 measured cases on GaN and SiC, ten of this method's conduction edges were within about 0.8 eV, as often high as low. MgO's was about 3 eV too low, and that of an oxide of Al and Ti 1.5 eV too high. So a change in the barrier for electrons between insulators was no better than predicting none.", "caveats": ["By our own rule, a cell is partly crystallised if its cations' strongest Bragg peak is over half a perfect crystal's. Glassy ones have 0.15 to 0.4 of it, and some lie between.", "The hybrid's gaps of these glasses can miss those of real films by about 2 eV either way. Silica's is 9.9 eV against a measured 8.9 (Afanas'ev and Stesmans, 2000), and MgO's barriers on GaN are 2.3 eV for holes and 0.1 for electrons, against a measured 1.2 and 2.8 (Supardan and colleagues, 2019)."], "against_photoemission": "This very pair wasn't compared. In the check's Ta₂O₅ on GaN, the insulator's conduction edge over the channel's valence edge is 0.78 eV above one group's measured value, and the barrier for holes is 0.44 eV above one group's measured value. This design may miss by another amount.", "quench_ps": 13.8, "partly_crystallised": false, "strongest_bragg_peak_of_the_cations": 0.174, "barriers_ev": {"electrons": 1.647, "holes": 1.646}, "r2scan_gap_at_one_k_point_ev": 2.418, "largest_force_left_ev_angstrom": 0.089, "structure_from_learned_potential": {"lattice_angstrom": [[9.567, 5.524, 0.0], [-9.567, 5.524, 0.0], [0.0, 0.0, 46.464]], "sites_fractional": [["Ga", 0.9996, 0.5001, 0.6034], ["Ga", 0.1637, 0.8326, 0.6032], ["Ga", 0.9952, 0.0001, 0.6038], ["Ga", 0.1629, 0.3326, 0.602], ["Ga", 0.3358, 0.6683, 0.6035], ["Ga", 0.3298, 0.1693, 0.6042], ["Ga", 0.4999, 0.5004, 0.602], ["Ga", 0.6671, 0.8366, 0.6057], ["Ga", 0.5011, 0.0122, 0.6054], ["Ga", 0.6667, 0.3386, 0.6004], ["Ga", 0.8369, 0.6715, 0.6039], ["Ga", 0.8218, 0.1579, 0.6039], ["N", 0.1678, 0.6662, 0.5906], ["N", 0.3289, 0.0008, 0.5904], ["N", 0.1623, 0.1643, 0.5899], ["N", 0.3308, 0.4998, 0.5891], ["N", 0.5018, 0.8418, 0.5918], ["N", 0.4961, 0.3319, 0.5892], ["N", 0.669, 0.6699, 0.5902], ["N", 0.8302, 0.9983, 0.5895], ["N", 0.6654, 0.1713, 0.5888], ["N", 0.8373, 0.5071, 0.5891], ["N", 0.9998, 0.8372, 0.5894], ["N", 0.9916, 0.3284, 0.5906], ["Ga", 0.1671, 0.6667, 0.5482], ["Ga", 0.3331, 0.0002, 0.5484], ["Ga", 0.166, 0.1655, 0.548], ["Ga", 0.333, 0.5001, 0.5476], ["Ga", 0.5012, 0.8353, 0.549], ["Ga", 0.4988, 0.3327, 0.5475], ["Ga", 0.6678, 0.6679, 0.5483], ["Ga", 0.8328, 0.9993, 0.548], ["Ga", 0.6664, 0.1665, 0.5475], ["Ga", 0.8345, 0.5019, 0.5475], ["Ga", 0.9999, 0.834, 0.5479], ["Ga", 0.9981, 0.3321, 0.5482], ["N", 0.0, 0.5, 0.5342], ["N", 0.1667, 0.8333, 0.5342], ["N", 0.0, 0.0, 0.5342], ["N", 0.1667, 0.3333, 0.5342], ["N", 0.3333, 0.6667, 0.5342], ["N", 0.3333, 0.1667, 0.5342], ["N", 0.5, 0.5, 0.5342], ["N", 0.6667, 0.8333, 0.5342], ["N", 0.5, 0.0, 0.5342], ["N", 0.6667, 0.3333, 0.5342], ["N", 0.8333, 0.6667, 0.5342], ["N", 0.8333, 0.1667, 0.5342], ["Ga", 0.0, 0.5, 0.4921], ["Ga", 0.1667, 0.8333, 0.4921], ["Ga", 0.0, 0.0, 0.4921], ["Ga", 0.1667, 0.3333, 0.4921], ["Ga", 0.3333, 0.6667, 0.4921], ["Ga", 0.3333, 0.1667, 0.4921], ["Ga", 0.5, 0.5, 0.4921], ["Ga", 0.6667, 0.8333, 0.4921], ["Ga", 0.5, 0.0, 0.4921], ["Ga", 0.6667, 0.3333, 0.4921], ["Ga", 0.8333, 0.6667, 0.4921], ["Ga", 0.8333, 0.1667, 0.4921], ["N", 0.1667, 0.6667, 0.4783], ["N", 0.3333, 1.0, 0.4783], ["N", 0.1667, 0.1667, 0.4783], ["N", 0.3333, 0.5, 0.4783], ["N", 0.5, 0.8333, 0.4783], ["N", 0.5, 0.3333, 0.4783], ["N", 0.6667, 0.6667, 0.4783], ["N", 0.8333, 1.0, 0.4783], ["N", 0.6667, 0.1667, 0.4783], ["N", 0.8333, 0.5, 0.4783], ["N", 0.0, 0.8333, 0.4783], ["N", 1.0, 0.3333, 0.4783], ["Ga", 0.1667, 0.6667, 0.4362], ["Ga", 0.3333, 1.0, 0.4362], ["Ga", 0.1667, 0.1667, 0.4362], ["Ga", 0.3333, 0.5, 0.4362], ["Ga", 0.5, 0.8333, 0.4362], ["Ga", 0.5, 0.3333, 0.4362], ["Ga", 0.6667, 0.6667, 0.4362], ["Ga", 0.8333, 1.0, 0.4362], ["Ga", 0.6667, 0.1667, 0.4362], ["Ga", 0.8333, 0.5, 0.4362], ["Ga", 0.0, 0.8333, 0.4362], ["Ga", 1.0, 0.3333, 0.4362], ["N", 0.0, 0.5, 0.4224], ["N", 0.1667, 0.8333, 0.4224], ["N", 0.0, 0.0, 0.4224], ["N", 0.1667, 0.3333, 0.4224], ["N", 0.3333, 0.6667, 0.4224], ["N", 0.3333, 0.1667, 0.4224], ["N", 0.5, 0.5, 0.4224], ["N", 0.6667, 0.8333, 0.4224], ["N", 0.5, 0.0, 0.4224], ["N", 0.6667, 0.3333, 0.4224], ["N", 0.8333, 0.6667, 0.4224], ["N", 0.8333, 0.1667, 0.4224], ["Ga", 0.0, 0.5, 0.3803], ["Ga", 0.1667, 0.8333, 0.3803], ["Ga", 0.0, 0.0, 0.3803], ["Ga", 0.1667, 0.3333, 0.3803], ["Ga", 0.3333, 0.6667, 0.3803], ["Ga", 0.3333, 0.1667, 0.3803], ["Ga", 0.5, 0.5, 0.3803], ["Ga", 0.6667, 0.8333, 0.3803], ["Ga", 0.5, 0.0, 0.3803], ["Ga", 0.6667, 0.3333, 0.3803], ["Ga", 0.8333, 0.6667, 0.3803], ["Ga", 0.8333, 0.1667, 0.3803], ["N", 0.1667, 0.6667, 0.3665], ["N", 0.3333, 1.0, 0.3665], ["N", 0.1667, 0.1667, 0.3665], ["N", 0.3333, 0.5, 0.3665], ["N", 0.5, 0.8333, 0.3665], ["N", 0.5, 0.3333, 0.3665], ["N", 0.6667, 0.6667, 0.3665], ["N", 0.8333, 1.0, 0.3665], ["N", 0.6667, 0.1667, 0.3665], ["N", 0.8333, 0.5, 0.3665], ["N", 0.0, 0.8333, 0.3665], ["N", 1.0, 0.3333, 0.3665], ["H", 0.3333, 1.0, 0.3445], ["H", 0.1667, 0.1667, 0.3445], ["H", 0.3333, 0.5, 0.3445], ["H", 0.5, 0.8333, 0.3445], ["H", 0.6667, 0.6667, 0.3445], ["H", 0.6667, 0.1667, 0.3445], ["H", 0.8333, 0.5, 0.3445], ["H", 0.0, 0.8333, 0.3445], ["H", 1.0, 0.3333, 0.3445], ["Ga", 0.005, 0.4997, 0.0], ["Ga", 0.1681, 0.8314, 0.9992], ["Ga", 0.0058, 0.0037, 0.0015], ["Ga", 0.1627, 0.334, 0.9978], ["Ga", 0.3367, 0.6657, 0.0027], ["Ga", 0.3368, 0.1677, 0.9991], ["Ga", 0.5026, 0.4981, 0.9994], ["Ga", 0.6759, 0.8333, 0.9993], ["Ga", 0.5035, 0.0009, 0.0013], ["Ga", 0.6724, 0.3377, 0.9994], ["Ga", 0.8322, 0.6636, 0.0031], ["Ga", 0.8334, 0.164, 0.0017], ["N", 0.1687, 0.6671, 0.0146], ["N", 0.3336, 0.9996, 0.0136], ["N", 0.1726, 0.1727, 0.0132], ["N", 0.334, 0.4959, 0.0129], ["N", 0.5095, 0.8351, 0.0138], ["N", 0.5032, 0.3323, 0.0136], ["N", 0.6653, 0.6649, 0.0148], ["N", 0.8375, 0.9996, 0.0146], ["N", 0.668, 0.1694, 0.0136], ["N", 0.8393, 0.5011, 0.0144], ["N", 0.0025, 0.8331, 0.0135], ["N", 0.9982, 0.3305, 0.0146], ["Ga", 0.1662, 0.6667, 0.056], ["Ga", 0.3329, 0.0001, 0.0556], ["Ga", 0.1683, 0.1687, 0.0553], ["Ga", 0.3331, 0.4983, 0.0553], ["Ga", 0.5021, 0.8339, 0.0558], ["Ga", 0.5005, 0.3331, 0.0554], ["Ga", 0.6656, 0.6665, 0.0562], ["Ga", 0.8336, 0.9996, 0.0562], ["Ga", 0.6669, 0.1676, 0.0558], ["Ga", 0.8343, 0.4995, 0.0561], ["Ga", 0.0011, 0.8336, 0.0559], ["Ga", 0.0003, 0.3331, 0.056], ["N", 0.0, 0.5, 0.0697], ["N", 0.1667, 0.8333, 0.0697], ["N", 0.0, 0.0, 0.0697], ["N", 0.1667, 0.3333, 0.0697], ["N", 0.3333, 0.6667, 0.0697], ["N", 0.3333, 0.1667, 0.0697], ["N", 0.5, 0.5, 0.0697], ["N", 0.6667, 0.8333, 0.0697], ["N", 0.5, 0.0, 0.0697], ["N", 0.6667, 0.3333, 0.0697], ["N", 0.8333, 0.6667, 0.0697], ["N", 0.8333, 0.1667, 0.0697], ["Ga", 0.0, 0.5, 0.1118], ["Ga", 0.1667, 0.8333, 0.1118], ["Ga", 0.0, 0.0, 0.1118], ["Ga", 0.1667, 0.3333, 0.1118], ["Ga", 0.3333, 0.6667, 0.1118], ["Ga", 0.3333, 0.1667, 0.1118], ["Ga", 0.5, 0.5, 0.1118], ["Ga", 0.6667, 0.8333, 0.1118], ["Ga", 0.5, 0.0, 0.1118], ["Ga", 0.6667, 0.3333, 0.1118], ["Ga", 0.8333, 0.6667, 0.1118], ["Ga", 0.8333, 0.1667, 0.1118], ["N", 0.1667, 0.6667, 0.1256], ["N", 0.3333, 1.0, 0.1256], ["N", 0.1667, 0.1667, 0.1256], ["N", 0.3333, 0.5, 0.1256], ["N", 0.5, 0.8333, 0.1256], ["N", 0.5, 0.3333, 0.1256], ["N", 0.6667, 0.6667, 0.1256], ["N", 0.8333, 1.0, 0.1256], ["N", 0.6667, 0.1667, 0.1256], ["N", 0.8333, 0.5, 0.1256], ["N", 0.0, 0.8333, 0.1256], ["N", 1.0, 0.3333, 0.1256], ["Ga", 0.1667, 0.6667, 0.1677], ["Ga", 0.3333, 1.0, 0.1677], ["Ga", 0.1667, 0.1667, 0.1677], ["Ga", 0.3333, 0.5, 0.1677], ["Ga", 0.5, 0.8333, 0.1677], ["Ga", 0.5, 0.3333, 0.1677], ["Ga", 0.6667, 0.6667, 0.1677], ["Ga", 0.8333, 1.0, 0.1677], ["Ga", 0.6667, 0.1667, 0.1677], ["Ga", 0.8333, 0.5, 0.1677], ["Ga", 0.0, 0.8333, 0.1677], ["Ga", 1.0, 0.3333, 0.1677], ["N", 0.0, 0.5, 0.1815], ["N", 0.1667, 0.8333, 0.1815], ["N", 0.0, 0.0, 0.1815], ["N", 0.1667, 0.3333, 0.1815], ["N", 0.3333, 0.6667, 0.1815], ["N", 0.3333, 0.1667, 0.1815], ["N", 0.5, 0.5, 0.1815], ["N", 0.6667, 0.8333, 0.1815], ["N", 0.5, 0.0, 0.1815], ["N", 0.6667, 0.3333, 0.1815], ["N", 0.8333, 0.6667, 0.1815], ["N", 0.8333, 0.1667, 0.1815], ["Ga", 0.0, 0.5, 0.2236], ["Ga", 0.1667, 0.8333, 0.2236], ["Ga", 0.0, 0.0, 0.2236], ["Ga", 0.1667, 0.3333, 0.2236], ["Ga", 0.3333, 0.6667, 0.2236], ["Ga", 0.3333, 0.1667, 0.2236], ["Ga", 0.5, 0.5, 0.2236], ["Ga", 0.6667, 0.8333, 0.2236], ["Ga", 0.5, 0.0, 0.2236], ["Ga", 0.6667, 0.3333, 0.2236], ["Ga", 0.8333, 0.6667, 0.2236], ["Ga", 0.8333, 0.1667, 0.2236], ["N", 0.1667, 0.6667, 0.2374], ["N", 0.3333, 1.0, 0.2374], ["N", 0.1667, 0.1667, 0.2374], ["N", 0.3333, 0.5, 0.2374], ["N", 0.5, 0.8333, 0.2374], ["N", 0.5, 0.3333, 0.2374], ["N", 0.6667, 0.6667, 0.2374], ["N", 0.8333, 1.0, 0.2374], ["N", 0.6667, 0.1667, 0.2374], ["N", 0.8333, 0.5, 0.2374], ["N", 0.0, 0.8333, 0.2374], ["N", 1.0, 0.3333, 0.2374], ["H", 0.3333, 1.0, 0.2593], ["H", 0.1667, 0.1667, 0.2593], ["H", 0.3333, 0.5, 0.2593], ["H", 0.5, 0.8333, 0.2593], ["H", 0.6667, 0.6667, 0.2593], ["H", 0.6667, 0.1667, 0.2593], ["H", 0.8333, 0.5, 0.2593], ["H", 0.0, 0.8333, 0.2593], ["H", 1.0, 0.3333, 0.2593], ["Ta", 0.6558, 0.499, 0.7111], ["O", 0.0387, 0.8116, 0.8883], ["O", 0.1844, 0.8262, 0.959], ["O", 0.0114, 0.8402, 0.6829], ["Ta", 0.1783, 0.9611, 0.7177], ["O", 0.4692, 0.901, 0.7266], ["O", 0.5174, 0.7687, 0.6945], ["O", 0.875, 0.0308, 0.902], ["O", 0.9609, 0.3246, 0.9228], ["O", 0.302, 0.2319, 0.7763], ["O", 0.4886, 0.2188, 0.8264], ["B", 0.7799, 0.8073, 0.8015], ["O", 0.6178, 0.4822, 0.8561], ["O", 0.1523, 0.0297, 0.9192], ["Ta", 0.38, 0.1602, 0.9203], ["O", 0.0165, 0.4842, 0.9612], ["B", 0.2332, 0.7009, 0.8397], ["O", 0.9865, 0.4904, 0.6434], ["Ta", 0.483, 0.6308, 0.6656], ["O", 0.4908, 0.983, 0.9616], ["O", 0.8611, 0.7736, 0.7861], ["O", 0.8385, 0.9667, 0.7003], ["O", 0.7022, 0.3832, 0.9609], ["B", 0.9322, 0.7415, 0.9072], ["O", 0.0609, 0.2329, 0.6966], ["B", 0.7068, 0.1588, 0.8519], ["O", 0.3145, 0.198, 0.6446], ["O", 0.1397, 0.8221, 0.6424], ["O", 0.2639, 0.6326, 0.8192], ["O", 0.5504, 0.3217, 0.9139], ["Ta", 0.2166, 0.2827, 0.6742], ["O", 0.6743, 0.6446, 0.6866], ["B", 0.1639, 0.2008, 0.7748], ["O", 0.9516, 0.9835, 0.6435], ["O", 0.0357, 0.0211, 0.9627], ["Ta", 0.7579, 0.3002, 0.7598], ["O", 0.8282, 0.5022, 0.6974], ["O", 0.3717, 0.669, 0.6422], ["O", 0.0708, 0.7775, 0.7364], ["Ta", 0.4758, 0.3911, 0.7683], ["O", 0.7215, 0.0604, 0.6376], ["O", 0.6126, 0.336, 0.747], ["O", 0.1163, 0.2519, 0.754], ["Ta", 0.8367, 0.9728, 0.8624], ["O", 0.454, 0.8026, 0.7823], ["O", 0.8706, 0.0302, 0.7671], ["Ta", 0.4423, 0.9539, 0.7647], ["O", 0.7406, 0.8424, 0.9606], ["O", 0.613, 0.4564, 0.7962], ["O", 0.5593, 0.3058, 0.6896], ["Ta", 0.9344, 0.6744, 0.7631], ["O", 0.4028, 0.7752, 0.91], ["B", 0.8141, 0.7847, 0.9523], ["O", 0.3427, 0.686, 0.9638], ["O", 0.8106, 0.1229, 0.8506], ["Ta", 0.609, 0.6362, 0.8692], ["O", 0.5055, 0.5084, 0.6406], ["Ta", 0.9532, 0.1272, 0.7304], ["O", 0.7984, 0.1205, 0.9629], ["B", 0.7035, 0.0905, 0.6651], ["O", 0.9207, 0.8406, 0.9287], ["O", 0.8509, 0.9459, 0.8144], ["O", 0.9009, 0.4923, 0.7554], ["O", 0.4557, 0.6086, 0.8463], ["Ta", 0.3458, 0.8298, 0.944], ["O", 0.6012, 0.0086, 0.6842], ["Ta", 0.4399, 0.6565, 0.8064], ["O", 0.6927, 0.3792, 0.639], ["O", 0.8581, 0.2301, 0.7364], ["O", 0.6419, 0.7332, 0.8058], ["O", 0.3409, 0.4639, 0.6855], ["Ta", 0.1661, 0.0032, 0.8743], ["O", 0.057, 0.0179, 0.7313], ["B", 0.0447, 0.9709, 0.9379], ["O", 0.0992, 0.6691, 0.8446], ["O", 0.8088, 0.6669, 0.963], ["O", 0.1185, 0.334, 0.9594], ["O", 0.737, 0.2916, 0.8557], ["O", 0.1455, 0.3115, 0.6407], ["O", 0.0396, 0.6843, 0.7966], ["O", 0.8604, 0.5536, 0.83], ["B", 0.3897, 0.0819, 0.8232], ["O", 0.3156, 0.9684, 0.689], ["B", 0.0209, 0.7876, 0.6558], ["O", 0.3875, 0.0033, 0.8005], ["B", 0.9983, 0.633, 0.8239], ["O", 0.2657, 0.1593, 0.6964], ["O", 0.7585, 0.3147, 0.7989], ["Ta", 0.4907, 0.9157, 0.881], ["O", 0.648, 0.0769, 0.9062], ["Ta", 0.6772, 0.3875, 0.8298], ["O", 0.375, 0.9937, 0.9067], ["O", 0.0757, 0.115, 0.7963], ["B", 0.9352, 0.0368, 0.792], ["B", 0.0394, 0.387, 0.949], ["O", 0.7955, 0.2257, 0.6747], ["O", 0.3548, 0.1712, 0.9593], ["Ta", 0.8251, 0.4021, 0.6651], ["Ta", 0.8178, 0.1384, 0.9241], ["O", 0.5306, 0.4963, 0.9604], ["O", 0.7651, 0.6195, 0.7402], ["O", 0.4856, 0.4609, 0.7309], ["O", 0.6182, 0.0998, 0.7646], ["O", 0.8356, 0.6082, 0.9106], ["O", 0.4004, 0.5065, 0.7829], ["O", 0.3407, 0.8018, 0.8562], ["O", 0.4858, 0.0903, 0.6401], ["O", 0.5712, 0.0527, 0.8504], ["O", 0.7959, 0.7812, 0.8613], ["O", 0.3069, 0.1894, 0.8853], ["Ta", 0.6614, 0.4913, 0.936], ["Ta", 0.8355, 0.8527, 0.6706], ["O", 0.8842, 0.7094, 0.6442], ["O", 0.5888, 0.5953, 0.9075], ["O", 0.6272, 0.8587, 0.8726], ["O", 0.0358, 0.0405, 0.8588], ["Ta", 0.4169, 0.1434, 0.6713], ["B", 0.5291, 0.8926, 0.7019], ["O", 0.6719, 0.7958, 0.6455], ["O", 0.2756, 0.0139, 0.8427], ["O", 0.3124, 0.0053, 0.7463]]}, "structure_after_r2scan": {"lattice_angstrom": [[9.567, 5.524, 0.0], [-9.567, 5.524, 0.0], [0.0, 0.0, 46.464]], "sites_fractional": [["Ga", 0.9995, 0.4995, 0.6036], ["Ga", 0.1632, 0.8323, 0.6032], ["Ga", 0.995, 0.9997, 0.6042], ["Ga", 0.162, 0.3314, 0.6025], ["Ga", 0.335, 0.6669, 0.6037], ["Ga", 0.3294, 0.1684, 0.6042], ["Ga", 0.4999, 0.4999, 0.6019], ["Ga", 0.6664, 0.8346, 0.6056], ["Ga", 0.4996, 0.0102, 0.6053], ["Ga", 0.6668, 0.3373, 0.6008], ["Ga", 0.8366, 0.6712, 0.6038], ["Ga", 0.8202, 0.1561, 0.6045], ["N", 0.1676, 0.6659, 0.5906], ["N", 0.3284, 0.0004, 0.5903], ["N", 0.162, 0.1639, 0.59], ["N", 0.3303, 0.4987, 0.5893], ["N", 0.5012, 0.8402, 0.5919], ["N", 0.4966, 0.3313, 0.5894], ["N", 0.6689, 0.6693, 0.59], ["N", 0.8296, 0.9976, 0.5898], ["N", 0.6646, 0.1696, 0.589], ["N", 0.8367, 0.5062, 0.5894], ["N", 0.9995, 0.837, 0.5894], ["N", 0.9908, 0.3274, 0.5909], ["Ga", 0.1671, 0.6667, 0.5482], ["Ga", 0.3329, 0.0003, 0.5484], ["Ga", 0.1659, 0.1655, 0.5481], ["Ga", 0.3328, 0.4999, 0.5477], ["Ga", 0.501, 0.8351, 0.549], ["Ga", 0.499, 0.3326, 0.5476], ["Ga", 0.6679, 0.6678, 0.5482], ["Ga", 0.8329, 0.9994, 0.5481], ["Ga", 0.6664, 0.1664, 0.5476], ["Ga", 0.8344, 0.5017, 0.5477], ["Ga", 0.9998, 0.8342, 0.5479], ["Ga", 0.9979, 0.3319, 0.5484], ["N", 0.0, 0.5, 0.5342], ["N", 0.1667, 0.8333, 0.5342], ["N", 0.0, 0.0, 0.5342], ["N", 0.1667, 0.3333, 0.5342], ["N", 0.3333, 0.6667, 0.5342], ["N", 0.3333, 0.1667, 0.5342], ["N", 0.5, 0.5, 0.5342], ["N", 0.6667, 0.8333, 0.5342], ["N", 0.5, 0.0, 0.5342], ["N", 0.6667, 0.3333, 0.5342], ["N", 0.8333, 0.6667, 0.5342], ["N", 0.8333, 0.1667, 0.5342], ["Ga", 0.0, 0.5, 0.4921], ["Ga", 0.1667, 0.8333, 0.4921], ["Ga", 0.0, 0.0, 0.4921], ["Ga", 0.1667, 0.3333, 0.4921], ["Ga", 0.3333, 0.6667, 0.4921], ["Ga", 0.3333, 0.1667, 0.4921], ["Ga", 0.5, 0.5, 0.4921], ["Ga", 0.6667, 0.8333, 0.4921], ["Ga", 0.5, 0.0, 0.4921], ["Ga", 0.6667, 0.3333, 0.4921], ["Ga", 0.8333, 0.6667, 0.4921], ["Ga", 0.8333, 0.1667, 0.4921], ["N", 0.1667, 0.6667, 0.4783], ["N", 0.3333, 1.0, 0.4783], ["N", 0.1667, 0.1667, 0.4783], ["N", 0.3333, 0.5, 0.4783], ["N", 0.5, 0.8333, 0.4783], ["N", 0.5, 0.3333, 0.4783], ["N", 0.6667, 0.6667, 0.4783], ["N", 0.8333, 1.0, 0.4783], ["N", 0.6667, 0.1667, 0.4783], ["N", 0.8333, 0.5, 0.4783], ["N", 0.0, 0.8333, 0.4783], ["N", 1.0, 0.3333, 0.4783], ["Ga", 0.1667, 0.6667, 0.4362], ["Ga", 0.3333, 1.0, 0.4362], ["Ga", 0.1667, 0.1667, 0.4362], ["Ga", 0.3333, 0.5, 0.4362], ["Ga", 0.5, 0.8333, 0.4362], ["Ga", 0.5, 0.3333, 0.4362], ["Ga", 0.6667, 0.6667, 0.4362], ["Ga", 0.8333, 1.0, 0.4362], ["Ga", 0.6667, 0.1667, 0.4362], ["Ga", 0.8333, 0.5, 0.4362], ["Ga", 0.0, 0.8333, 0.4362], ["Ga", 1.0, 0.3333, 0.4362], ["N", 0.0, 0.5, 0.4224], ["N", 0.1667, 0.8333, 0.4224], ["N", 0.0, 0.0, 0.4224], ["N", 0.1667, 0.3333, 0.4224], ["N", 0.3333, 0.6667, 0.4224], ["N", 0.3333, 0.1667, 0.4224], ["N", 0.5, 0.5, 0.4224], ["N", 0.6667, 0.8333, 0.4224], ["N", 0.5, 0.0, 0.4224], ["N", 0.6667, 0.3333, 0.4224], ["N", 0.8333, 0.6667, 0.4224], ["N", 0.8333, 0.1667, 0.4224], ["Ga", 0.0, 0.5, 0.3803], ["Ga", 0.1667, 0.8333, 0.3803], ["Ga", 0.0, 0.0, 0.3803], ["Ga", 0.1667, 0.3333, 0.3803], ["Ga", 0.3333, 0.6667, 0.3803], ["Ga", 0.3333, 0.1667, 0.3803], ["Ga", 0.5, 0.5, 0.3803], ["Ga", 0.6667, 0.8333, 0.3803], ["Ga", 0.5, 0.0, 0.3803], ["Ga", 0.6667, 0.3333, 0.3803], ["Ga", 0.8333, 0.6667, 0.3803], ["Ga", 0.8333, 0.1667, 0.3803], ["N", 0.1667, 0.6667, 0.3665], ["N", 0.3333, 1.0, 0.3665], ["N", 0.1667, 0.1667, 0.3665], ["N", 0.3333, 0.5, 0.3665], ["N", 0.5, 0.8333, 0.3665], ["N", 0.5, 0.3333, 0.3665], ["N", 0.6667, 0.6667, 0.3665], ["N", 0.8333, 1.0, 0.3665], ["N", 0.6667, 0.1667, 0.3665], ["N", 0.8333, 0.5, 0.3665], ["N", 0.0, 0.8333, 0.3665], ["N", 1.0, 0.3333, 0.3665], ["H", 0.3333, 1.0, 0.3445], ["H", 0.1667, 0.1667, 0.3445], ["H", 0.3333, 0.5, 0.3445], ["H", 0.5, 0.8333, 0.3445], ["H", 0.6667, 0.6667, 0.3445], ["H", 0.6667, 0.1667, 0.3445], ["H", 0.8333, 0.5, 0.3445], ["H", 0.0, 0.8333, 0.3445], ["H", 1.0, 0.3333, 0.3445], ["Ga", 0.0041, 0.4988, 0.9999], ["Ga", 0.1675, 0.8309, 0.9993], ["Ga", 0.0056, 0.0034, 0.0015], ["Ga", 0.1623, 0.3336, 0.9978], ["Ga", 0.3363, 0.666, 0.0023], ["Ga", 0.3365, 0.1674, 0.9992], ["Ga", 0.5028, 0.4978, 0.9993], ["Ga", 0.6761, 0.8329, 0.999], ["Ga", 0.5021, 0.9999, 0.0009], ["Ga", 0.6718, 0.337, 0.9996], ["Ga", 0.8323, 0.6634, 0.0033], ["Ga", 0.8324, 0.1626, 0.0016], ["N", 0.1682, 0.6664, 0.0145], ["N", 0.3332, 0.9991, 0.0136], ["N", 0.1722, 0.1725, 0.0131], ["N", 0.3341, 0.4962, 0.0126], ["N", 0.5094, 0.8349, 0.0135], ["N", 0.5031, 0.3323, 0.0136], ["N", 0.6652, 0.6647, 0.0148], ["N", 0.8373, 0.9988, 0.0146], ["N", 0.6671, 0.1681, 0.0135], ["N", 0.839, 0.5009, 0.0144], ["N", 0.0024, 0.8331, 0.0136], ["N", 0.9975, 0.3297, 0.0146], ["Ga", 0.1661, 0.6667, 0.056], ["Ga", 0.3329, 0.0, 0.0555], ["Ga", 0.1682, 0.1687, 0.0553], ["Ga", 0.3332, 0.4984, 0.0552], ["Ga", 0.5021, 0.8339, 0.0557], ["Ga", 0.5004, 0.3332, 0.0555], ["Ga", 0.6654, 0.6665, 0.0562], ["Ga", 0.8335, 0.9995, 0.0562], ["Ga", 0.6666, 0.1673, 0.0558], ["Ga", 0.8343, 0.4996, 0.0561], ["Ga", 0.0011, 0.8336, 0.0559], ["Ga", 0.0001, 0.333, 0.0559], ["N", 0.0, 0.5, 0.0697], ["N", 0.1667, 0.8333, 0.0697], ["N", 0.0, 0.0, 0.0697], ["N", 0.1667, 0.3333, 0.0697], ["N", 0.3333, 0.6667, 0.0697], ["N", 0.3333, 0.1667, 0.0697], ["N", 0.5, 0.5, 0.0697], ["N", 0.6667, 0.8333, 0.0697], ["N", 0.5, 0.0, 0.0697], ["N", 0.6667, 0.3333, 0.0697], ["N", 0.8333, 0.6667, 0.0697], ["N", 0.8333, 0.1667, 0.0697], ["Ga", 0.0, 0.5, 0.1118], ["Ga", 0.1667, 0.8333, 0.1118], ["Ga", 0.0, 0.0, 0.1118], ["Ga", 0.1667, 0.3333, 0.1118], ["Ga", 0.3333, 0.6667, 0.1118], ["Ga", 0.3333, 0.1667, 0.1118], ["Ga", 0.5, 0.5, 0.1118], ["Ga", 0.6667, 0.8333, 0.1118], ["Ga", 0.5, 0.0, 0.1118], ["Ga", 0.6667, 0.3333, 0.1118], ["Ga", 0.8333, 0.6667, 0.1118], ["Ga", 0.8333, 0.1667, 0.1118], ["N", 0.1667, 0.6667, 0.1256], ["N", 0.3333, 1.0, 0.1256], ["N", 0.1667, 0.1667, 0.1256], ["N", 0.3333, 0.5, 0.1256], ["N", 0.5, 0.8333, 0.1256], ["N", 0.5, 0.3333, 0.1256], ["N", 0.6667, 0.6667, 0.1256], ["N", 0.8333, 1.0, 0.1256], ["N", 0.6667, 0.1667, 0.1256], ["N", 0.8333, 0.5, 0.1256], ["N", 0.0, 0.8333, 0.1256], ["N", 1.0, 0.3333, 0.1256], ["Ga", 0.1667, 0.6667, 0.1677], ["Ga", 0.3333, 1.0, 0.1677], ["Ga", 0.1667, 0.1667, 0.1677], ["Ga", 0.3333, 0.5, 0.1677], ["Ga", 0.5, 0.8333, 0.1677], ["Ga", 0.5, 0.3333, 0.1677], ["Ga", 0.6667, 0.6667, 0.1677], ["Ga", 0.8333, 1.0, 0.1677], ["Ga", 0.6667, 0.1667, 0.1677], ["Ga", 0.8333, 0.5, 0.1677], ["Ga", 0.0, 0.8333, 0.1677], ["Ga", 1.0, 0.3333, 0.1677], ["N", 0.0, 0.5, 0.1815], ["N", 0.1667, 0.8333, 0.1815], ["N", 0.0, 0.0, 0.1815], ["N", 0.1667, 0.3333, 0.1815], ["N", 0.3333, 0.6667, 0.1815], ["N", 0.3333, 0.1667, 0.1815], ["N", 0.5, 0.5, 0.1815], ["N", 0.6667, 0.8333, 0.1815], ["N", 0.5, 0.0, 0.1815], ["N", 0.6667, 0.3333, 0.1815], ["N", 0.8333, 0.6667, 0.1815], ["N", 0.8333, 0.1667, 0.1815], ["Ga", 0.0, 0.5, 0.2236], ["Ga", 0.1667, 0.8333, 0.2236], ["Ga", 0.0, 0.0, 0.2236], ["Ga", 0.1667, 0.3333, 0.2236], ["Ga", 0.3333, 0.6667, 0.2236], ["Ga", 0.3333, 0.1667, 0.2236], ["Ga", 0.5, 0.5, 0.2236], ["Ga", 0.6667, 0.8333, 0.2236], ["Ga", 0.5, 0.0, 0.2236], ["Ga", 0.6667, 0.3333, 0.2236], ["Ga", 0.8333, 0.6667, 0.2236], ["Ga", 0.8333, 0.1667, 0.2236], ["N", 0.1667, 0.6667, 0.2374], ["N", 0.3333, 1.0, 0.2374], ["N", 0.1667, 0.1667, 0.2374], ["N", 0.3333, 0.5, 0.2374], ["N", 0.5, 0.8333, 0.2374], ["N", 0.5, 0.3333, 0.2374], ["N", 0.6667, 0.6667, 0.2374], ["N", 0.8333, 1.0, 0.2374], ["N", 0.6667, 0.1667, 0.2374], ["N", 0.8333, 0.5, 0.2374], ["N", 0.0, 0.8333, 0.2374], ["N", 1.0, 0.3333, 0.2374], ["H", 0.3333, 1.0, 0.2593], ["H", 0.1667, 0.1667, 0.2593], ["H", 0.3333, 0.5, 0.2593], ["H", 0.5, 0.8333, 0.2593], ["H", 0.6667, 0.6667, 0.2593], ["H", 0.6667, 0.1667, 0.2593], ["H", 0.8333, 0.5, 0.2593], ["H", 0.0, 0.8333, 0.2593], ["H", 1.0, 0.3333, 0.2593], ["Ta", 0.6523, 0.4912, 0.7109], ["O", 0.0447, 0.8055, 0.8898], ["O", 0.1792, 0.8249, 0.9591], ["O", 0.0085, 0.835, 0.683], ["Ta", 0.1739, 0.9475, 0.7179], ["O", 0.4669, 0.8892, 0.7272], ["O", 0.5211, 0.7674, 0.6939], ["O", 0.8756, 0.0268, 0.9028], ["O", 0.9583, 0.3202, 0.9229], ["O", 0.3058, 0.2237, 0.7768], ["O", 0.4924, 0.2138, 0.8267], ["B", 0.7788, 0.7976, 0.8041], ["O", 0.625, 0.4824, 0.8551], ["O", 0.1513, 0.0279, 0.9196], ["Ta", 0.3803, 0.1586, 0.9206], ["O", 0.0133, 0.4816, 0.9611], ["B", 0.2356, 0.6943, 0.839], ["O", 0.9916, 0.4917, 0.6436], ["Ta", 0.4827, 0.6262, 0.6655], ["O", 0.4837, 0.9804, 0.9612], ["O", 0.8522, 0.7612, 0.787], ["O", 0.8406, 0.9624, 0.701], ["O", 0.7029, 0.3798, 0.9611], ["B", 0.9354, 0.7381, 0.908], ["O", 0.0643, 0.2292, 0.6978], ["B", 0.7088, 0.1523, 0.8522], ["O", 0.3127, 0.1927, 0.6446], ["O", 0.1387, 0.8233, 0.6423], ["O", 0.2596, 0.619, 0.8189], ["O", 0.5529, 0.3173, 0.9142], ["Ta", 0.2165, 0.2771, 0.6743], ["O", 0.6728, 0.6402, 0.6869], ["B", 0.1672, 0.1909, 0.7757], ["O", 0.9519, 0.981, 0.6439], ["O", 0.0309, 0.0185, 0.9626], ["Ta", 0.7567, 0.2902, 0.7604], ["O", 0.8252, 0.4962, 0.6975], ["O", 0.3698, 0.6629, 0.6424], ["O", 0.062, 0.7632, 0.7353], ["Ta", 0.4779, 0.3842, 0.7686], ["O", 0.7225, 0.0625, 0.6387], ["O", 0.6149, 0.3305, 0.7466], ["O", 0.1189, 0.2433, 0.7552], ["Ta", 0.8443, 0.9684, 0.8631], ["O", 0.4636, 0.7979, 0.7845], ["O", 0.8733, 0.021, 0.768], ["Ta", 0.4392, 0.9412, 0.7654], ["O", 0.7386, 0.838, 0.9603], ["O", 0.6205, 0.4493, 0.7957], ["O", 0.5521, 0.3007, 0.6896], ["Ta", 0.9287, 0.6665, 0.7631], ["O", 0.3986, 0.7729, 0.9097], ["B", 0.8135, 0.7813, 0.9521], ["O", 0.3375, 0.6862, 0.9635], ["O", 0.8119, 0.1155, 0.8515], ["Ta", 0.6105, 0.633, 0.8687], ["O", 0.5099, 0.5071, 0.6405], ["Ta", 0.957, 0.1203, 0.7314], ["O", 0.7949, 0.1151, 0.9629], ["B", 0.7076, 0.0911, 0.6664], ["O", 0.9203, 0.8369, 0.9287], ["O", 0.854, 0.9383, 0.8156], ["O", 0.8967, 0.4853, 0.7571], ["O", 0.4456, 0.5942, 0.8483], ["Ta", 0.3391, 0.8282, 0.9433], ["O", 0.6046, 0.0099, 0.6859], ["Ta", 0.4399, 0.6472, 0.8084], ["O", 0.6951, 0.3651, 0.6398], ["O", 0.8625, 0.2239, 0.7383], ["O", 0.6442, 0.722, 0.8126], ["O", 0.3433, 0.4585, 0.6856], ["Ta", 0.1731, 0.9969, 0.8753], ["O", 0.0578, 0.0096, 0.7321], ["B", 0.0427, 0.9688, 0.9379], ["O", 0.1043, 0.6704, 0.8441], ["O", 0.8095, 0.6649, 0.9633], ["O", 0.1183, 0.3339, 0.9594], ["O", 0.7382, 0.2848, 0.8564], ["O", 0.1454, 0.3098, 0.6413], ["O", 0.0425, 0.6864, 0.7962], ["O", 0.8663, 0.5446, 0.8294], ["B", 0.395, 0.0762, 0.8238], ["O", 0.3138, 0.9596, 0.6898], ["B", 0.019, 0.785, 0.6558], ["O", 0.3909, 0.9962, 0.8013], ["B", 0.0028, 0.631, 0.8233], ["O", 0.2592, 0.1468, 0.6959], ["O", 0.7589, 0.3001, 0.7995], ["Ta", 0.4939, 0.9072, 0.8802], ["O", 0.6439, 0.0662, 0.9062], ["Ta", 0.6813, 0.3816, 0.8298], ["O", 0.3673, 0.9893, 0.9063], ["O", 0.0795, 0.1035, 0.797], ["B", 0.9388, 0.0264, 0.7927], ["B", 0.0368, 0.3844, 0.9489], ["O", 0.8031, 0.2246, 0.6765], ["O", 0.355, 0.1716, 0.9597], ["Ta", 0.8319, 0.3991, 0.6655], ["Ta", 0.8156, 0.134, 0.9242], ["O", 0.5328, 0.4953, 0.9603], ["O", 0.7599, 0.6116, 0.7405], ["O", 0.4829, 0.4522, 0.7314], ["O", 0.6115, 0.0924, 0.7638], ["O", 0.8389, 0.6046, 0.9116], ["O", 0.4076, 0.5015, 0.7842], ["O", 0.3476, 0.7939, 0.8545], ["O", 0.4808, 0.0799, 0.6407], ["O", 0.5731, 0.0464, 0.8503], ["O", 0.8033, 0.7784, 0.864], ["O", 0.3065, 0.1871, 0.8859], ["Ta", 0.6634, 0.4881, 0.9361], ["Ta", 0.8331, 0.8486, 0.6707], ["O", 0.8824, 0.7057, 0.6441], ["O", 0.5904, 0.5881, 0.9066], ["O", 0.6279, 0.8491, 0.8722], ["O", 0.0414, 0.0342, 0.8599], ["Ta", 0.4125, 0.1347, 0.6716], ["B", 0.5306, 0.8892, 0.7023], ["O", 0.6711, 0.7938, 0.6453], ["O", 0.2836, 0.0091, 0.8439], ["O", 0.3033, 0.9846, 0.7474]]}, "definitions": "The barrier for holes is the channel's valence edge less the insulator's, and that for electrons is the insulator's conduction edge less the channel's. By our own rule, the glass's valence edge passes over one filled level for every 20 anions, which in oxides usually puts it 0.2 to 0.7 eV under the highest, and with nitrogen can put it further. Its conduction edge passes over up to as many empty levels that are spread over fewer than ten atoms.", "run_times": ["r²SCAN and HSE06 on the channel's crystal (4 atoms): 11 s on 16 vCPUs (Intel Xeon).", "melt, quench and vibrations of the glass with PET-MAD, 6 runs (105 atoms): 1,685 to 2,879 s each on 4 vCPUs (AMD EPYC).", "r²SCAN relaxation of the glass in the DFT code, 6 runs (105 atoms): 260 to 585 s each on 16 vCPUs (AMD EPYC, Intel Xeon).", "levels of the glass in the DFT code, once with HSE06 and twice with dielectric-dependent PBE0, 6 runs (105 atoms): 234 to 442 s each on 16 vCPUs (AMD EPYC).", "melt and quench of the insulator on the channel with PET-MAD, 10 runs (289 atoms): 1,073 to 2,829 s each on 16 vCPUs (AMD EPYC).", "r²SCAN relaxation of the stack in the DFT code, 10 runs (379 atoms): 399 to 1,806 s each on 16 vCPUs (AMD EPYC, Intel Xeon)."]}